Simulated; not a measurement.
{"property": "XPS core-level shifts at a defect", "host": "4H-SiC", "formula": "SiC", "space_group": "P6_3mc", "defect": "B on a site of C next to S on a site of C", "symbol": "B_C–S_C(+1)", "charge": 1, "series": ["Core-level shifts of B in 4H-SiC", "Core-level shifts of S in 4H-SiC", "Core-level shifts of the host's atoms around a guest on a site of C next to S on a site of C in 4H-SiC"], "method": "Every value is calculated by DFT, and not measured, in the plane-wave PAW program VASP 6.6.1. The cell has 160 sites, on a lattice from r²SCAN in our DFT code, with one mean-value k-point, a cutoff of 410 eV and the PAW files B_GW, C, S_GW and Si_GW. The start is the lowest state of this charge in an earlier search of many sites, shapes and spins, in r²SCAN and HSE06. Its relaxation is in the meta-GGA r²SCAN, as a closed shell. That state's bonds, charges and core levels are used to choose at most three atoms, within 5.5 Å of the defect. On that structure, r²SCAN, the screened hybrid HSE06 and the GGA PBEsol give each one's binding energy as the difference of two total energies (ΔSCF), without and with a whole core hole. Its electron leaves the cell, the valence electrons relax, and the atoms and the other core electrons are held. The hole has no spin, and there is no spin–orbit coupling. Such an energy holds a constant of the PAW file, so only its shift is given, from a reference in the same supercell. Our own code aligns each cell with the perfect one by its far atoms' core levels, and takes out the potential of a charged defect's images, as Kumagai and Oba's point charges (Phys. Rev. B 89, 195205) in the crystal's calculated static permittivity. Bader charges are from critic2, with the smooth valence density summed in the whole density's basins, so they can differ from all-electron ones. The warm-ups start from neutral atoms' density, which in a charged cell draws a harmless warning from VASP's mixer (BRMIX).", "definitions": "A positive shift is to a higher binding energy. It's that between two peaks of one sample, with one Fermi level, in the limit of few defects. A defect that moves the Fermi level also moves all the peaks together, which isn't counted. A charged defect's own potential is counted, with no screening by free carriers or by a nearby defect of the other sign. The initial-state part is from the Kohn–Sham core level in the ground state, and the screening part is the rest, which is negative where the electrons screen the hole better than at the reference. The final state is the one that an SCF with a closed shell reached, and there are no satellites, widths or intensities. Few atoms lie beside a dilute defect, so a shift doesn't show that its peak could be seen. A small v is a vacancy.", "lab_check": "This method missed its lab check, whose mark was a mean miss of 25%. On 36 shifts of a host's atom with one or two known bonds changed, r²SCAN's mean miss was 0.63 eV, or 56% of the measured shifts' mean size (59% in HSE06 and 52% in PBEsol). Of the 34 that were measured at 0.3 eV or more, it gave 33 the right sign and 1 almost no shift, but it gave the smaller shift of Si–H in silicon the wrong sign. All are lines of O, C, Si, Ge or As, so no metal's line was checked, and none was measured at a lone defect in a bulk crystal. They are of the same bond at a surface, at an interface or in a film, where its strain, screening and charge differ. Our shift was too large in 13 of the 14 where our defect was charged (mostly O–H), and too small in 15 of the 22 where it was neutral. On 6 shifts between two forms of a guest, mostly in heavily doped or implanted samples, r²SCAN's mean miss was 2.55 eV (89%), with every sign right. Most of that miss is from two shifts in SiO₂ between forms of opposite charge, which it made about 2.5 times too large.", "known_error": "In our tests in r²SCAN, a cell about twice as large moved 35 shifts at 16 charged defects by a mean 0.02 eV (1.5% of their mean size) and at most 0.08, and 12 shifts at 6 neutral ones by a mean 0.04 eV (6%) and at most 0.15, at a deep defect in silicon. A cutoff of 600 eV with harder PAW files for the light elements moved 20 shifts by a mean 0.01 eV (0.7%). Like atoms' core levels in the perfect cells differ by up to 0.04 eV, and mostly by under 0.01, so a shift of under 0.1 eV means little. Searching 61 defects again, with three times the random moves, found a lower state at 7 of their 183 stable charges (4%).", "notes": ["In our test on one pair of gas molecules, the frozen core of this PAW file for B made the B 1s shift 7% larger than all-electron ΔSCF's in PySCF.", "In our tests on a few gas molecules, the frozen core of this PAW file for S made S 2p shifts about 6% larger than all-electron ΔSCF's in PySCF.", "In our tests on a few gas molecules, the frozen core of this PAW file for Si made Si 2p shifts about 10% larger than all-electron ΔSCF's in PySCF with bonds to F or Cl, and about 20% with bonds to O."], "lines": [{"line": "B 1s", "atom": "B1", "which": "the defect's own B", "neighbours_in_r²SCAN": "4 Si at 1.87 to 1.92 Å", "Bader_charge_in_r²SCAN_e": -2.61, "against": "the line of B_Si(-1) in the same crystal", "shift_eV": {"r²SCAN": -3.0, "HSE06": -3.03, "PBEsol": -2.72}, "agreement_between_methods": "The three methods agree on the sign. They span 0.31 eV, or 11% of their mean size.", "parts_in_r²SCAN_eV": {"initial_state": -2.76, "screening": -0.24}, "alignment_and_images_included_in_r²SCAN_eV": 0.8, "reference_sites_in_r²SCAN": [{"neighbours": "4 C at 1.77 to 1.78 Å", "Bader_charge_e": 1.7}]}, {"line": "S 2p", "atom": "S2", "which": "the defect's own S", "neighbours_in_r²SCAN": "4 Si at 2.17 to 2.20 Å", "Bader_charge_in_r²SCAN_e": -1.6, "against": "the line of S_C(+2) in the same crystal", "shift_eV": {"r²SCAN": -0.53, "HSE06": -0.53, "PBEsol": -0.51}, "agreement_between_methods": "The three methods agree on the sign. They span 0.02 eV, or 4% of their mean size.", "parts_in_r²SCAN_eV": {"initial_state": -0.51, "screening": -0.02}, "alignment_and_images_included_in_r²SCAN_eV": -0.36, "reference_sites_in_r²SCAN": [{"neighbours": "4 Si at 2.18 to 2.19 Å", "Bader_charge_e": -1.59}]}, {"line": "Si 2p", "atom": "Si3", "which": "the Si whose bonds the defect changes most, or one of several such, which is on or near a site of its own, 1.9 Å from the nearest part of the defect", "neighbours_in_r²SCAN": "2 C at 1.85 Å, 1 B at 1.87 Å and 1 S at 2.20 Å", "Bader_charge_in_r²SCAN_e": 2.51, "against": "the line of Si on the same kind of site in the perfect crystal", "shift_eV": {"r²SCAN": 0.16, "HSE06": 0.21, "PBEsol": 0.17}, "shift_from_the_mean_line_of_all_its_sites_eV": {"r²SCAN": 0.14, "HSE06": 0.19, "PBEsol": 0.15}, "agreement_between_methods": "The three methods agree on the sign. They span 0.05 eV, or 28% of their mean size.", "parts_in_r²SCAN_eV": {"initial_state": 0.25, "screening": -0.09}, "alignment_and_images_included_in_r²SCAN_eV": 0.39, "reference_sites_in_r²SCAN": [{"is_this_atom's": true, "share": 0.5, "neighbours": "4 C at 1.88 to 1.89 Å", "Bader_charge_e": 2.74, "shift_from_the_mean_eV": -0.02}, {"share": 0.5, "neighbours": "4 C at 1.89 to 1.90 Å", "Bader_charge_e": 2.73, "shift_from_the_mean_eV": 0.02}]}], "structure_in_r²SCAN": {"shape": "One B lies on a 4-fold site of C, with 4 Si at 1.87 to 1.92 Å. One S lies on a 4-fold site of C, with 4 Si at 2.17 to 2.20 Å. Those two atoms are 3.13 Å apart. The site of C that holds B is of kind 2 of 2, which has 4 Si at 1.89 Å in the perfect crystal. The site of C that holds S is of kind 1 of 2, which has 4 Si at 1.88 to 1.90 Å in the perfect crystal.", "largest_force_eV_per_Å": 0.03, "triplet_above_the_closed_shell_at_this_structure_and_k_point_eV": 2.77, "nearest_and_most_shifted_atoms": {"columns": "atom, x, y and z (Å from the defect's middle), Bader charge (e), and initial-state shift (eV; B 1s, C 1s, S 2p and Si 2p) from its own site in the perfect crystal, or for one of the defect's own atoms from its reference", "rows": ["B1 0.001 0.889 1.287 -2.61 -2.76", "S2 -0.001 -0.888 -1.287 -1.60 -0.51", "Si3 0.003 1.182 -0.557 +2.51 +0.25", "Si4 1.578 -0.002 1.900 +2.57 -0.32", "Si5 -1.578 -0.004 1.896 +2.57 -0.30", "Si6 0.000 2.706 1.907 +2.57 -0.34", "Si7 0.000 -0.894 -3.460 +2.71 +0.98", "Si8 1.773 -1.908 -0.534 +2.72 +1.00", "Si9 -1.775 -1.913 -0.538 +2.72 +1.01", "C10 -1.557 -0.012 3.795 -2.73 +0.10", "C11 1.558 -0.010 3.798 -2.73 +0.09", "Si12 0.001 0.888 4.379 +2.73 +0.18", "C13 -0.003 2.687 3.804 -2.73 +0.07", "C14 1.556 -3.577 -1.270 -2.73 +0.62", "C15 -1.553 3.580 1.251 -2.73 +0.12", "C16 1.553 3.584 1.250 -2.73 +0.12", "C17 -3.112 -0.890 -1.269 -2.72 +0.64", "C18 -1.555 -3.584 -1.268 -2.73 +0.64", "C19 3.111 -0.886 -1.266 -2.72 +0.63", "C20 -1.560 -1.789 -3.831 -2.73 +0.60"]}, "references": {"B_Si(-1)": "One B lies on a 4-fold site of Si, with 4 C at 1.77 to 1.78 Å. The site of Si that holds B is of kind 2 of 2, which has 4 C at 1.89 to 1.90 Å in the perfect crystal.", "S_C(+2)": "One S lies on a 4-fold site of C, with 4 Si at 2.18 to 2.19 Å. The site of C that holds S is of kind 1 of 2, which has 4 Si at 1.88 to 1.90 Å in the perfect crystal."}, "primitive_cell_Å": ["3.0779 0.0000 0.0000", "-1.5390 2.6655 0.0000", "0.0000 0.0000 10.0772"], "supercell_matrix": [[0, 4, 0], [2, -1, -1], [-5, -2, 0]], "nearest_image_Å": 12.3}, "run_times": ["r²SCAN relaxation in VASP, with core levels and a triplet's single point, 3 runs (160 atoms): 277 to 335 s each on 16 vCPUs (AMD EPYC).", "r²SCAN relaxation of the perfect cell in VASP, with core levels and Bader charges (160 atoms): 369 s on 16 vCPUs (AMD EPYC).", "r²SCAN single point in VASP, and its Bader charges in critic2, 4 runs (160 atoms): 174 to 278 s each on 16 vCPUs (AMD EPYC).", "r²SCAN single points without a core hole and with each, in VASP, from a semilocal warm-up, 5 runs (160 atoms): 341 to 752 s each on 16 vCPUs (AMD EPYC, Intel Xeon).", "HSE06 single point without a core hole, in VASP, from a semilocal warm-up, 4 runs (160 atoms): 400 to 710 s each on 16 vCPUs (AMD EPYC, Intel Xeon).", "HSE06 single point with a core hole, in VASP, from a semilocal warm-up, 9 runs (160 atoms): 397 to 755 s each on 16 vCPUs (AMD EPYC, Intel Xeon).", "PBEsol single points without a core hole and with each, in VASP, from a semilocal warm-up, 5 runs (160 atoms): 191 to 299 s each on 16 vCPUs (AMD EPYC).", "PBEsol single point without a core hole, in VASP, from a semilocal warm-up (160 atoms): 72 s on 16 vCPUs (AMD EPYC)."]}